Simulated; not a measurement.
{"formula": "BiPtTe", "space_group": "P3m1", "property": "Bader charges", "method": {"name": "r²SCAN+rVV10, with Bader's analysis of the density", "program": "our DFT code", "known_error": "In our tests on over 100 crystals, our DFT code's and VASP's mean charges of an element differed by 0.01 e in the median, and by about 0.3 e at most, in perchlorates, where our DFT code's match a calculation with all the electrons."}, "notes": ["A Bader charge is not an oxidation state: in a salt it's usually smaller, and in an alloy it also counts how the atoms share the space.", "Our own script averages the atoms' charges, and gives any maximum of the density on a bond between two like atoms of a non-metal or metalloid to those atoms.", "Electrons between the atoms, as in an electride, count as an atom's unless the density has a maximum there.", "The values leave out spin–orbit coupling."], "values": {"mean_charges_e": {"Bi": 0.64, "Pt": -0.71, "Te": 0.07}, "mean_basin_volumes_Å3": {"Bi": 26.5, "Pt": 22.8, "Te": 28.1}}, "structure": {"cell": {"a": 4.1, "c": 5.317}, "sites": [["Bi", "1a", 0, 0, 0], ["Pt", "1b", "1/3", "2/3", 0.2711], ["Te", "1c", "2/3", "1/3", 0.5129]], "relaxed_in": "r²SCAN+rVV10", "starting_structure": "a calculated one from the Alexandria database"}, "ground_state": {"method": "r²SCAN+rVV10", "program": "our DFT code", "energy_above_hull_meV_per_atom": 12, "magnetic_order": "none"}, "notes_on_the_results": {"notes": ["The remaining notes are on the crystal's structure and ground state.", "The crystal lies 12 meV per atom above another structure of this formula, one from the Materials Project in space group P2_13."]}, "run_times": {"this_property": ["Our DFT code, r²SCAN+rVV10 single point with Bader charges (3 atoms, 3,328 k-points): 33 s on 4 vCPUs (AMD EPYC)."]}}